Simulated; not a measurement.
{"step": "C2H6* → 2 CH3*", "face": "γ-TiAl(110)", "about": "Part of a network of reactions for the thermal atomic layer deposition of TiAl on itself. The slab was cut from the crystal at rev-vdW-DF2's lattice (a = 2.808, c = 4.064 Å), and is 8.4 Å thick, with its lowest 57% of atoms held and Al outermost. Its indices are those of the usual four-atom cell, whose a is √2 times that one. In rev-vdW-DF2 it had the lowest surface energy, by only 1 to 3%, of 8 endings of 5 low-index faces that aren't polar, each in its smallest cell, at chemical potentials midway between those of the film's equilibria with its two neighbouring solids. In rev-vdW-DF2's tests of this slab with Cl, CO and an adatom, a finer k-mesh than the energies' moved an energy of adsorption by up to 0.02 eV (1.3%), a wider cell (where the site was the same) by 0.02 eV (1.4%), and more held layers by 0.09 eV (6.0%), where the percentages are of those energies' mean size. The film is taken to be this form of the crystal, though it may grow in another, or be amorphous. The clean slab has no moment in rev-vdW-DF2, but r²SCAN+rVV10 has a magnetic state that is 5 meV an atom lower, which isn't used.", "method": "Plane-wave PAW DFT in our DFT code. rev-vdW-DF2 made the structures and vibrations, from starts that learned potentials proposed, and r²SCAN+rVV10, optB88-vdW and RPBE are single points on those structures. optB88-vdW is close kin to rev-vdW-DF2, so their agreement shows little, and RPBE has no dispersion, so it binds large fragments too weakly. A star marks what is adsorbed. Each fragment is alone in its cell on a clean face, where a film that grows is crowded and rough. Energies are electronic, with no zero-point energy unless they say so. The slab is Al48Ti36, with its lowest 48 atoms held, in a cell of 1.37 nm² by 25 Å, with a dipole correction. Its k-mesh is 2×2 shifted for structures and 3×3 for energies, which are extrapolated from a Gaussian smearing of 0.2 eV. Each energy had a search for lower electronic states. rev-vdW-DF2's also tested for a magnet, and the other methods have spin only where it found one. Wavenumbers are with the slab held still, so by the reduced mass the stretch of a bond to one of its atoms is too low, by up to about half where that atom is much the lighter. Reactants and products are each at their lowest found, and apart, from runs that aren't among those timed here. Free molecules and solids were relaxed in rev-vdW-DF2 too, in cells and meshes of their own, and each method has one cutoff for them and the slab. Atoms count as bonded within 1.22 times the sum of their covalent radii plus 0.1 Å, and hollows of different stacking aren't told apart.", "search": "The learned potential PET-MAD began 18 scans and 40 guesses with the bonds half made, and refined the lowest, which it also tried at 24 other places. Another learned potential climbed from 32 copies of the lowest tops. DFT tried 3 of the lowest paths, and a lower one may exist. Moves between sites and conformers are taken to be faster than the step. One calculator jumped between all these structures, which is the likely cause of any warning on its trajectory's energy.", "known_errors": ["Against 15 barriers of small molecules on Ru, Rh, Ir and NiAl, derived from measurements (three are those of functionals that match molecular beams, one of them RPBE), the mean absolute error was 0.41 eV (46% of the mean size) in rev-vdW-DF2, 0.50 (55%) in r²SCAN+rVV10, 0.35 (39%) in optB88-vdW and 0.16 (18%) in RPBE. On average rev-vdW-DF2 put the 7 from the gas 0.56 eV (77%) too low, the 5 splittings on the surface 0.29 eV (31%) too low and the 3 recombinations 0.28 eV (22%) too high. In rev-vdW-DF2, 29 differences between them of over 0.2 eV (0.87 on average) were 58% off, and 86% had the right sign. So rev-vdW-DF2 missed our pass mark (0.2 eV and 25%, with differences under 50% off and 85% right in sign). RPBE met it. Trends between faces are barely tested. No measured case had a halogen, a precursor or a large ligand, or was on Mo or a silicide.", "A random 162 steps were searched again on PET-MAD alone, about three times as hard and from another seed. In rev-vdW-DF2 its top was over 0.1 eV lower (about 14% of a typical barrier) in 24, and that much higher in 11. Only 10 of the lower ones were converged saddles that lead to the products, and those were at most 0.5 eV lower.", "As a test of the program alone, VASP made r²SCAN+rVV10 single points on the same structures for 1099 steps of smaller fragments without spin. Its barriers differed from our DFT code's by a mean 0.004 eV (0.6% of their mean size), and by at most 0.03."], "outcome": "The top is a saddle that was converged on DFT's forces, with a negative curvature along its mode. DFT relaxations from its two sides gave the structures before and after it. Those could stop at 0.05 eV/Å, so either may be a shelf and no true minimum.", "top_above_the_reactants_eV": {"rev-vdW-DF2": 2.82, "r²SCAN+rVV10": 2.97, "optB88-vdW": 2.82, "RPBE": 3.06, "range": "0.24 eV, 8% of their mean size (0.15 eV without RPBE)"}, "top_above_the_free_molecule_eV": {"rev-vdW-DF2": 2.63, "r²SCAN+rVV10": 2.78, "optB88-vdW": 2.58, "RPBE": 3.13, "range": "0.55 eV, 20% of their mean size (0.20 eV without RPBE)", "signs": "agree"}, "reaction_energy_eV": {"rev-vdW-DF2": 0.66, "r²SCAN+rVV10": 0.7, "optB88-vdW": 0.57, "RPBE": 0.71, "range": "0.14 eV, 21% of their mean size (0.13 eV without RPBE)", "signs": "agree"}, "rates": {"about": "By transition-state theory, at kT/h over the highest in free energy of the top and the two sides, with no tunnelling, diffusion or count of equivalent paths. Where two fragments meet, a constant is per site, and is to be multiplied by both coverages. The adsorbate's atoms vibrate harmonically on a rigid slab, with imaginary modes and those under 50 cm⁻¹ raised to that, which understates the entropy of what is loosely bound.", "°C": [200, 300, 400], "forward": {"rev-vdW-DF2_zero_point_change_to_the_top_eV": -0.14, "rev-vdW-DF2_prefactor_over_the_top_at_300_°C_per_s": "4.9e+11", "log10_rate_constant_per_s": {"rev-vdW-DF2": [-16.9, -11.9, -8.3], "r²SCAN+rVV10": [-18.5, -13.2, -9.4], "optB88-vdW": [-16.9, -11.9, -8.3], "RPBE": [-19.4, -13.9, -10.0], "range": [2.5, 2.0, 1.7], "range_without_RPBE": [1.6, 1.3, 1.1]}}, "backward": {"rev-vdW-DF2_zero_point_change_to_the_top_eV": 0.02, "rev-vdW-DF2_prefactor_over_the_top_at_300_°C_per_s": "5.3e+11", "log10_rate_constant_per_s": {"rev-vdW-DF2": [-11.5, -7.4, -4.6], "r²SCAN+rVV10": [-12.6, -8.4, -5.4], "optB88-vdW": [-12.4, -8.2, -5.2], "RPBE": [-13.4, -9.1, -6.0], "range": [1.9, 1.7, 1.4], "range_without_RPBE": [1.1, 1.0, 0.8]}}, "from_the_gas": {"about": "Of an ideal gas that is trapped at every collision, and then either leaves or takes this step, on 15 sites a nm².", "collisions_per_site_and_s_at_10_Pa": [15000.0, 13000.0, 12000.0], "log10_chance_per_collision": {"rev-vdW-DF2": [-29.1, -24.2, -20.7], "r²SCAN+rVV10": [-30.7, -25.5, -21.8], "optB88-vdW": [-28.6, -23.8, -20.3], "RPBE": [-34.4, -28.5, -24.4], "range": [5.8, 4.7, 4.1], "range_without_RPBE": [2.1, 1.7, 1.5]}}}, "in_rev-vdW-DF2": {"apart": {"C2H6*": "no bond to the slab", "CH3*": "C to 1 Al"}, "along_the_path": {"before": {"eV_against_the_top_on_the_structures_mesh": -2.78, "parting_C1–C5_Å": 1.53, "bonded": "no bond to the slab"}, "top": {"eV_against_the_top_on_the_structures_mesh": 0.0, "parting_C1–C5_Å": 2.25, "bonded": "C to 1 Al (×2)"}, "after": {"eV_against_the_top_on_the_structures_mesh": -1.8, "parting_C1–C5_Å": 3.16, "bonded": "C to 1 Al; C to 1 Al and 2 Ti; H to 1 Ti (×2)"}}, "at_the_top": {"bonds_to_the_slab_Å": {"C1–Al(s)": [2.31], "C5–Al(s)": [2.32]}, "own_bonds_Å": {"C1–H2": 1.1, "C1–H3": 1.09, "C1–H4": 1.09, "C5–H6": 1.09, "C5–H7": 1.09, "C5–H8": 1.1}, "bader_charge_e": -0.5, "bader_charges_e": {"C1": -0.34, "H2": 0.03, "H3": 0.03, "H4": 0.03, "C5": -0.33, "H6": 0.03, "H7": 0.03, "H8": 0.03}, "work_function_eV": {"clean": 4.29, "with_it": 4.04}, "largest_move_of_a_slab_atom_Å": 0.31, "wavenumbers_cm-1": "604i 32 89 99 133 236 251 267 567 629 751 760 1068 1099 1357 1366 1379 1402 2917 2931 3047 3061 3104 3105", "structure_Å": "C1 0.00 0.00 2.35; H2 0.76 0.52 1.75; H3 -0.30 0.61 3.20; H4 0.31 -1.01 2.62; C5 -2.22 -0.36 2.33; H6 -1.92 -0.82 3.28; H7 -2.61 0.66 2.45; H8 -2.89 -1.02 1.77; Al(s) -1.08 -0.19 0.31"}}, "notes": ["No barrier was sought between the gas and its adsorbed state."], "run_times": ["a search for a fragment's poses with the learned potential PET-MAD (92 atoms): 273 s on 16 vCPUs (Intel Xeon).", "a search for a step's saddles with the learned potential PET-MAD (92 atoms): 2,343 s on 16 vCPUs (AMD EPYC).", "rev-vdW-DF2 search for a saddle and its ends in our DFT code, with the learned potential PET-MAD choosing the steps, 2 runs (92 atoms): 265 to 1,101 s each on 16 vCPUs (AMD EPYC, Intel Xeon).", "rev-vdW-DF2 relaxation of a slab in our DFT code (84 atoms): 24 s on 16 vCPUs (AMD EPYC).", "rev-vdW-DF2 single point on a slab in our DFT code, with a search for lower electronic states, 3 runs (84 to 92 atoms): 22 to 1,063 s each on 16 vCPUs (AMD EPYC, Intel Xeon).", "r²SCAN+rVV10 single point on a slab in our DFT code, with a search for lower electronic states, 2 runs (84 to 92 atoms): 85 to 113 s each on 16 vCPUs (AMD EPYC).", "optB88-vdW single point on a slab in our DFT code, with a search for lower electronic states, 2 runs (84 to 92 atoms): 35 to 49 s each on 16 vCPUs (AMD EPYC).", "RPBE single point on a slab in our DFT code, with a search for lower electronic states, 2 runs (84 to 92 atoms): 26 to 35 s each on 16 vCPUs (AMD EPYC).", "searches for saddles and their ends with a learned potential, and not DFT (92 atoms): 49 s on one shared H100.", "rev-vdW-DF2 force constants of an adsorbate by finite differences in our DFT code, 2 runs (92 atoms): 380 to 1,227 s each on 16 vCPUs (AMD EPYC, Intel Xeon)."]}